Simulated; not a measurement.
{"series": "XPS shifts: pairs of H in oxygen vacancies in amorphous Ga–Zn oxide (Ga:Zn = 1:5)", "what_changes": "the site", "about": "These values are gathered from the members' own records, and the series may have further members that aren't given here. A pair of members is compared in the methods that have both. The methods disagree on it if two put it in opposite orders, each by more than any stated margin, and it's otherwise too close to tell if one is within that margin. Signs are counted likewise. A percentage is null where the mean size is within the margin. Agreement between methods doesn't show that they're right.", "quantities": [{"quantity": "the change from the perfect film in the mean initial-state shift of the O within 4 Å of the defect at charge 0, in eV", "methods_and_checks": ["Plane-wave PAW DFT in VASP 6.6.1, with the potentials In_d, Ga_d_GW, Zn, O and H, at 450 eV, in a periodic amorphous cell of about 72 metal atoms, made self-consistent at the one k-point (¼, ¼, ¼). Each run begins with a rough one in PBEsol, which in a charged cell gives a BRMIX warning, as it starts from neutral atoms. Every run is a single point at a structure that r²SCAN relaxed in our DFT code, in a cell that a learned potential had quenched. A defect's structure is a minimum from a search about one site. It needn't be the lowest there, nor its charge the stable one. The cell has one defect for about 100 O, and a uniform background cancels any charge. Its O are matched to the perfect film's by the least movement, which also names any vacant site, and a distance from the defect is from the nearest of that site and its H. r²SCAN and LAK are meta-GGAs, and HSE06 is a screened hybrid. A shift is a core electron's binding energy, as XPS sees it, less its element's mean in the perfect cell. An initial-state shift has no hole, and is that of the depth of r²SCAN's 1s level, for the metals too. A shift with the hole comes from the cost in total energy of taking an electron from one atom's O 1s, In 3d, Ga 2p or Zn 2p shell and out of the cell, while the valence electrons relax, without spin, and the atoms and the other core electrons are held. That cost less the 1s level's depth is set against its mean over eight O, or two atoms of that metal, drawn at random from the perfect cell, and the difference is added to the initial-state shift. A defect's cell is aligned with the perfect one on the levels of the half of the atoms that lie furthest from the defect. The atoms described are any hydroxyl's O, the nearest metal to any H on metal and, where electrons are trapped, the nearby metal or pair of metals whose spheres gain most s electrons in r²SCAN. Beside an H, those must also match the metals that hold the electrons in our DFT code. If that leaves no O or no metal, the most changed one is added, which is that within 4 Å whose 1s level the defect moves most, up or down. In, Ga and Zn count as bonded to O within 2.65, 2.35 and 2.5 Å, and to H within 2.45, 2.2 and 2.25, and H to O within 1.3. An initial-state shift can have the wrong sign beside a defect: in our first 450 or so defects, r²SCAN's hole added 0.4 to 1.0 eV at a hydroxyl, and took 0.3 to 1.0 eV from a metal with trapped electrons, 0.2 ± 0.1 from a hydride's metal and 0.1 ± 0.2 from an O beside a vacancy. Beside a charged defect that was alone, with no free carriers, the shifts would be roughly 0.2 eV higher for each positive charge and lower for each negative one, which can be 100% of them, and that isn't added. The few drawn atoms leave the zero of the shifts with a hole unsure by about 0.04 eV, or 8% of a shift of 0.5 eV. In five defects' cells, a cutoff of 600 eV or four k-points moved r²SCAN's shifts by at most 0.01 eV, or 2% of their mean size. Between gases, such shifts were within about 5% of those of PySCF with all electrons, though each metal had only two or three gases. No larger cell was tried, and no second code has repeated a film. Against hydroxyls' measured O 1s shifts in eight crystalline hydroxides and oxyhydroxides, r²SCAN's were 14% (0.16 eV) off on average, mostly too small, which passes our bar of 25%. LAK's and HSE06's were 12% off. In amorphous InGaZnO₄, ZnGa₂O₄ and ZnAl₂O₄, seven separations of O 1s from a metal's line, less the same in that metal's own oxide, were 92% (0.23 eV) off in r²SCAN, which misses that bar, though the sources themselves scatter by 0.1 to 0.3 eV. The shifts of metal–metal bonds in GaSe and InSe had the right sign and were 33% too small, but are too few for a test. No shift at a vacancy or a hydride was checked."], "members": [{"member": "cell 1, site 86", "note": "Its form leaves a lasting rearrangement of the film.", "r²SCAN": -0.29}, {"member": "cell 2, site 108", "r²SCAN": -0.04}, {"member": "cell 3, site 84", "note": "Its form leaves a lasting rearrangement of the film.", "r²SCAN": 0.1}, {"member": "cell 4, site 130", "r²SCAN": -0.09}, {"member": "cell 5, site 117", "note": "Its form leaves a lasting rearrangement of the film.", "r²SCAN": -0.05}, {"member": "cell 6, site 100", "note": "Its form leaves a lasting rearrangement of the film. Its form lies over another that a wider search found at its site.", "r²SCAN": -0.07}, {"member": "cell 6, site 100, from a later search", "r²SCAN": 0.1}, {"member": "cell 7, site 147", "note": "Its form leaves a lasting rearrangement of the film.", "r²SCAN": 0.03}]}, {"quantity": "the change from the perfect film in the number of the cell's O with an initial-state shift of over +0.8 eV at charge 0", "methods_and_checks": ["Plane-wave PAW DFT in VASP 6.6.1, with the potentials In_d, Ga_d_GW, Zn, O and H, at 450 eV, in a periodic amorphous cell of about 72 metal atoms, made self-consistent at the one k-point (¼, ¼, ¼). Each run begins with a rough one in PBEsol, which in a charged cell gives a BRMIX warning, as it starts from neutral atoms. Every run is a single point at a structure that r²SCAN relaxed in our DFT code, in a cell that a learned potential had quenched. A defect's structure is a minimum from a search about one site. It needn't be the lowest there, nor its charge the stable one. The cell has one defect for about 100 O, and a uniform background cancels any charge. Its O are matched to the perfect film's by the least movement, which also names any vacant site, and a distance from the defect is from the nearest of that site and its H. r²SCAN and LAK are meta-GGAs, and HSE06 is a screened hybrid. A shift is a core electron's binding energy, as XPS sees it, less its element's mean in the perfect cell. An initial-state shift has no hole, and is that of the depth of r²SCAN's 1s level, for the metals too. A shift with the hole comes from the cost in total energy of taking an electron from one atom's O 1s, In 3d, Ga 2p or Zn 2p shell and out of the cell, while the valence electrons relax, without spin, and the atoms and the other core electrons are held. That cost less the 1s level's depth is set against its mean over eight O, or two atoms of that metal, drawn at random from the perfect cell, and the difference is added to the initial-state shift. A defect's cell is aligned with the perfect one on the levels of the half of the atoms that lie furthest from the defect. The atoms described are any hydroxyl's O, the nearest metal to any H on metal and, where electrons are trapped, the nearby metal or pair of metals whose spheres gain most s electrons in r²SCAN. Beside an H, those must also match the metals that hold the electrons in our DFT code. If that leaves no O or no metal, the most changed one is added, which is that within 4 Å whose 1s level the defect moves most, up or down. In, Ga and Zn count as bonded to O within 2.65, 2.35 and 2.5 Å, and to H within 2.45, 2.2 and 2.25, and H to O within 1.3. An initial-state shift can have the wrong sign beside a defect: in our first 450 or so defects, r²SCAN's hole added 0.4 to 1.0 eV at a hydroxyl, and took 0.3 to 1.0 eV from a metal with trapped electrons, 0.2 ± 0.1 from a hydride's metal and 0.1 ± 0.2 from an O beside a vacancy. Beside a charged defect that was alone, with no free carriers, the shifts would be roughly 0.2 eV higher for each positive charge and lower for each negative one, which can be 100% of them, and that isn't added. The few drawn atoms leave the zero of the shifts with a hole unsure by about 0.04 eV, or 8% of a shift of 0.5 eV. In five defects' cells, a cutoff of 600 eV or four k-points moved r²SCAN's shifts by at most 0.01 eV, or 2% of their mean size. Between gases, such shifts were within about 5% of those of PySCF with all electrons, though each metal had only two or three gases. No larger cell was tried, and no second code has repeated a film. Against hydroxyls' measured O 1s shifts in eight crystalline hydroxides and oxyhydroxides, r²SCAN's were 14% (0.16 eV) off on average, mostly too small, which passes our bar of 25%. LAK's and HSE06's were 12% off. In amorphous InGaZnO₄, ZnGa₂O₄ and ZnAl₂O₄, seven separations of O 1s from a metal's line, less the same in that metal's own oxide, were 92% (0.23 eV) off in r²SCAN, which misses that bar, though the sources themselves scatter by 0.1 to 0.3 eV. The shifts of metal–metal bonds in GaSe and InSe had the right sign and were 33% too small, but are too few for a test. No shift at a vacancy or a hydride was checked."], "members": [{"member": "cell 1, site 86", "note": "Its form leaves a lasting rearrangement of the film.", "r²SCAN": -1.0}, {"member": "cell 2, site 108", "r²SCAN": 0.0}, {"member": "cell 3, site 84", "note": "Its form leaves a lasting rearrangement of the film.", "r²SCAN": 1.0}, {"member": "cell 4, site 130", "r²SCAN": -1.0}, {"member": "cell 5, site 117", "note": "Its form leaves a lasting rearrangement of the film.", "r²SCAN": -2.0}, {"member": "cell 6, site 100", "note": "Its form leaves a lasting rearrangement of the film. Its form lies over another that a wider search found at its site.", "r²SCAN": 0.0}, {"member": "cell 6, site 100, from a later search", "r²SCAN": 2.0}, {"member": "cell 7, site 147", "note": "Its form leaves a lasting rearrangement of the film.", "r²SCAN": 2.0}]}, {"quantity": "the change from the perfect film in the mean initial-state shift of the O other than a hydroxyl's within 4 Å of the defect at charge +2, in eV", "methods_and_checks": ["Plane-wave PAW DFT in VASP 6.6.1, with the potentials In_d, Ga_d_GW, Zn, O and H, at 450 eV, in a periodic amorphous cell of about 72 metal atoms, made self-consistent at the one k-point (¼, ¼, ¼). Each run begins with a rough one in PBEsol, which in a charged cell gives a BRMIX warning, as it starts from neutral atoms. Every run is a single point at a structure that r²SCAN relaxed in our DFT code, in a cell that a learned potential had quenched. A defect's structure is a minimum from a search about one site. It needn't be the lowest there, nor its charge the stable one. The cell has one defect for about 100 O, and a uniform background cancels any charge. Its O are matched to the perfect film's by the least movement, which also names any vacant site, and a distance from the defect is from the nearest of that site and its H. r²SCAN and LAK are meta-GGAs, and HSE06 is a screened hybrid. A shift is a core electron's binding energy, as XPS sees it, less its element's mean in the perfect cell. An initial-state shift has no hole, and is that of the depth of r²SCAN's 1s level, for the metals too. A shift with the hole comes from the cost in total energy of taking an electron from one atom's O 1s, In 3d, Ga 2p or Zn 2p shell and out of the cell, while the valence electrons relax, without spin, and the atoms and the other core electrons are held. That cost less the 1s level's depth is set against its mean over eight O, or two atoms of that metal, drawn at random from the perfect cell, and the difference is added to the initial-state shift. A defect's cell is aligned with the perfect one on the levels of the half of the atoms that lie furthest from the defect. The atoms described are any hydroxyl's O, the nearest metal to any H on metal and, where electrons are trapped, the nearby metal or pair of metals whose spheres gain most s electrons in r²SCAN. Beside an H, those must also match the metals that hold the electrons in our DFT code. If that leaves no O or no metal, the most changed one is added, which is that within 4 Å whose 1s level the defect moves most, up or down. In, Ga and Zn count as bonded to O within 2.65, 2.35 and 2.5 Å, and to H within 2.45, 2.2 and 2.25, and H to O within 1.3. An initial-state shift can have the wrong sign beside a defect: in our first 450 or so defects, r²SCAN's hole added 0.4 to 1.0 eV at a hydroxyl, and took 0.3 to 1.0 eV from a metal with trapped electrons, 0.2 ± 0.1 from a hydride's metal and 0.1 ± 0.2 from an O beside a vacancy. Beside a charged defect that was alone, with no free carriers, the shifts would be roughly 0.2 eV higher for each positive charge and lower for each negative one, which can be 100% of them, and that isn't added. The few drawn atoms leave the zero of the shifts with a hole unsure by about 0.04 eV, or 8% of a shift of 0.5 eV. In five defects' cells, a cutoff of 600 eV or four k-points moved r²SCAN's shifts by at most 0.01 eV, or 2% of their mean size. Between gases, such shifts were within about 5% of those of PySCF with all electrons, though each metal had only two or three gases. No larger cell was tried, and no second code has repeated a film. Against hydroxyls' measured O 1s shifts in eight crystalline hydroxides and oxyhydroxides, r²SCAN's were 14% (0.16 eV) off on average, mostly too small, which passes our bar of 25%. LAK's and HSE06's were 12% off. In amorphous InGaZnO₄, ZnGa₂O₄ and ZnAl₂O₄, seven separations of O 1s from a metal's line, less the same in that metal's own oxide, were 92% (0.23 eV) off in r²SCAN, which misses that bar, though the sources themselves scatter by 0.1 to 0.3 eV. The shifts of metal–metal bonds in GaSe and InSe had the right sign and were 33% too small, but are too few for a test. No shift at a vacancy or a hydride was checked."], "members": [{"member": "cell 1, site 86", "note": "Its form leaves a lasting rearrangement of the film.", "r²SCAN": -0.02}, {"member": "cell 2, site 108", "r²SCAN": 0.19}, {"member": "cell 3, site 84", "r²SCAN": 0.23}, {"member": "cell 4, site 130", "r²SCAN": 0.12}, {"member": "cell 5, site 117", "r²SCAN": 0.17}, {"member": "cell 6, site 100", "r²SCAN": 0.18}, {"member": "cell 7, site 147", "r²SCAN": 0.22}]}, {"quantity": "the change from the perfect film in the number of the cell's O other than a hydroxyl's with an initial-state shift of over +0.8 eV at charge +2", "methods_and_checks": ["Plane-wave PAW DFT in VASP 6.6.1, with the potentials In_d, Ga_d_GW, Zn, O and H, at 450 eV, in a periodic amorphous cell of about 72 metal atoms, made self-consistent at the one k-point (¼, ¼, ¼). Each run begins with a rough one in PBEsol, which in a charged cell gives a BRMIX warning, as it starts from neutral atoms. Every run is a single point at a structure that r²SCAN relaxed in our DFT code, in a cell that a learned potential had quenched. A defect's structure is a minimum from a search about one site. It needn't be the lowest there, nor its charge the stable one. The cell has one defect for about 100 O, and a uniform background cancels any charge. Its O are matched to the perfect film's by the least movement, which also names any vacant site, and a distance from the defect is from the nearest of that site and its H. r²SCAN and LAK are meta-GGAs, and HSE06 is a screened hybrid. A shift is a core electron's binding energy, as XPS sees it, less its element's mean in the perfect cell. An initial-state shift has no hole, and is that of the depth of r²SCAN's 1s level, for the metals too. A shift with the hole comes from the cost in total energy of taking an electron from one atom's O 1s, In 3d, Ga 2p or Zn 2p shell and out of the cell, while the valence electrons relax, without spin, and the atoms and the other core electrons are held. That cost less the 1s level's depth is set against its mean over eight O, or two atoms of that metal, drawn at random from the perfect cell, and the difference is added to the initial-state shift. A defect's cell is aligned with the perfect one on the levels of the half of the atoms that lie furthest from the defect. The atoms described are any hydroxyl's O, the nearest metal to any H on metal and, where electrons are trapped, the nearby metal or pair of metals whose spheres gain most s electrons in r²SCAN. Beside an H, those must also match the metals that hold the electrons in our DFT code. If that leaves no O or no metal, the most changed one is added, which is that within 4 Å whose 1s level the defect moves most, up or down. In, Ga and Zn count as bonded to O within 2.65, 2.35 and 2.5 Å, and to H within 2.45, 2.2 and 2.25, and H to O within 1.3. An initial-state shift can have the wrong sign beside a defect: in our first 450 or so defects, r²SCAN's hole added 0.4 to 1.0 eV at a hydroxyl, and took 0.3 to 1.0 eV from a metal with trapped electrons, 0.2 ± 0.1 from a hydride's metal and 0.1 ± 0.2 from an O beside a vacancy. Beside a charged defect that was alone, with no free carriers, the shifts would be roughly 0.2 eV higher for each positive charge and lower for each negative one, which can be 100% of them, and that isn't added. The few drawn atoms leave the zero of the shifts with a hole unsure by about 0.04 eV, or 8% of a shift of 0.5 eV. In five defects' cells, a cutoff of 600 eV or four k-points moved r²SCAN's shifts by at most 0.01 eV, or 2% of their mean size. Between gases, such shifts were within about 5% of those of PySCF with all electrons, though each metal had only two or three gases. No larger cell was tried, and no second code has repeated a film. Against hydroxyls' measured O 1s shifts in eight crystalline hydroxides and oxyhydroxides, r²SCAN's were 14% (0.16 eV) off on average, mostly too small, which passes our bar of 25%. LAK's and HSE06's were 12% off. In amorphous InGaZnO₄, ZnGa₂O₄ and ZnAl₂O₄, seven separations of O 1s from a metal's line, less the same in that metal's own oxide, were 92% (0.23 eV) off in r²SCAN, which misses that bar, though the sources themselves scatter by 0.1 to 0.3 eV. The shifts of metal–metal bonds in GaSe and InSe had the right sign and were 33% too small, but are too few for a test. No shift at a vacancy or a hydride was checked."], "members": [{"member": "cell 1, site 86", "note": "Its form leaves a lasting rearrangement of the film.", "r²SCAN": 0.0}, {"member": "cell 2, site 108", "r²SCAN": 1.0}, {"member": "cell 3, site 84", "r²SCAN": 2.0}, {"member": "cell 4, site 130", "r²SCAN": 1.0}, {"member": "cell 5, site 117", "r²SCAN": 0.0}, {"member": "cell 6, site 100", "r²SCAN": 1.0}, {"member": "cell 7, site 147", "r²SCAN": 3.0}]}, {"quantity": "the Ga 2p shift of the nearest metal to an H on metal at charge 0, with the hole, in eV", "methods_and_checks": ["Plane-wave PAW DFT in VASP 6.6.1, with the potentials In_d, Ga_d_GW, Zn, O and H, at 450 eV, in a periodic amorphous cell of about 72 metal atoms, made self-consistent at the one k-point (¼, ¼, ¼). Each run begins with a rough one in PBEsol, which in a charged cell gives a BRMIX warning, as it starts from neutral atoms. Every run is a single point at a structure that r²SCAN relaxed in our DFT code, in a cell that a learned potential had quenched. A defect's structure is a minimum from a search about one site. It needn't be the lowest there, nor its charge the stable one. The cell has one defect for about 100 O, and a uniform background cancels any charge. Its O are matched to the perfect film's by the least movement, which also names any vacant site, and a distance from the defect is from the nearest of that site and its H. r²SCAN and LAK are meta-GGAs, and HSE06 is a screened hybrid. A shift is a core electron's binding energy, as XPS sees it, less its element's mean in the perfect cell. An initial-state shift has no hole, and is that of the depth of r²SCAN's 1s level, for the metals too. A shift with the hole comes from the cost in total energy of taking an electron from one atom's O 1s, In 3d, Ga 2p or Zn 2p shell and out of the cell, while the valence electrons relax, without spin, and the atoms and the other core electrons are held. That cost less the 1s level's depth is set against its mean over eight O, or two atoms of that metal, drawn at random from the perfect cell, and the difference is added to the initial-state shift. A defect's cell is aligned with the perfect one on the levels of the half of the atoms that lie furthest from the defect. The atoms described are any hydroxyl's O, the nearest metal to any H on metal and, where electrons are trapped, the nearby metal or pair of metals whose spheres gain most s electrons in r²SCAN. Beside an H, those must also match the metals that hold the electrons in our DFT code. If that leaves no O or no metal, the most changed one is added, which is that within 4 Å whose 1s level the defect moves most, up or down. In, Ga and Zn count as bonded to O within 2.65, 2.35 and 2.5 Å, and to H within 2.45, 2.2 and 2.25, and H to O within 1.3. An initial-state shift can have the wrong sign beside a defect: in our first 450 or so defects, r²SCAN's hole added 0.4 to 1.0 eV at a hydroxyl, and took 0.3 to 1.0 eV from a metal with trapped electrons, 0.2 ± 0.1 from a hydride's metal and 0.1 ± 0.2 from an O beside a vacancy. Beside a charged defect that was alone, with no free carriers, the shifts would be roughly 0.2 eV higher for each positive charge and lower for each negative one, which can be 100% of them, and that isn't added. The few drawn atoms leave the zero of the shifts with a hole unsure by about 0.04 eV, or 8% of a shift of 0.5 eV. In five defects' cells, a cutoff of 600 eV or four k-points moved r²SCAN's shifts by at most 0.01 eV, or 2% of their mean size. Between gases, such shifts were within about 5% of those of PySCF with all electrons, though each metal had only two or three gases. No larger cell was tried, and no second code has repeated a film. Against hydroxyls' measured O 1s shifts in eight crystalline hydroxides and oxyhydroxides, r²SCAN's were 14% (0.16 eV) off on average, mostly too small, which passes our bar of 25%. LAK's and HSE06's were 12% off. In amorphous InGaZnO₄, ZnGa₂O₄ and ZnAl₂O₄, seven separations of O 1s from a metal's line, less the same in that metal's own oxide, were 92% (0.23 eV) off in r²SCAN, which misses that bar, though the sources themselves scatter by 0.1 to 0.3 eV. The shifts of metal–metal bonds in GaSe and InSe had the right sign and were 33% too small, but are too few for a test. No shift at a vacancy or a hydride was checked."], "members": [{"member": "cell 1, site 86, Ga 4 (3 O and 1 H)", "note": "Its form leaves a lasting rearrangement of the film.", "r²SCAN": -0.11, "LAK": -0.12, "HSE06": -0.1}, {"member": "cell 1, site 86, Ga 8 (3 O and 1 H)", "note": "Its form leaves a lasting rearrangement of the film.", "r²SCAN": 0.11, "LAK": 0.11, "HSE06": 0.13}, {"member": "cell 3, site 84, Ga 4 (3 O and 1 H)", "note": "Its form leaves a lasting rearrangement of the film.", "r²SCAN": 0.44, "LAK": 0.42, "HSE06": 0.45}, {"member": "cell 4, site 130, Ga 6 (3 O and 1 H)", "r²SCAN": 0.18, "LAK": 0.18, "HSE06": 0.16}, {"member": "cell 6, site 100, Ga 3 (3 O and 1 H)", "note": "Its form leaves a lasting rearrangement of the film. Its form lies over another that a wider search found at its site.", "r²SCAN": -0.05, "LAK": -0.06, "HSE06": -0.05}, {"member": "cell 6, site 100, from a later search, Ga 3 (3 O and 1 H)", "r²SCAN": -0.12, "LAK": -0.13, "HSE06": -0.12}], "agreement": {"margin": 0.05, "all methods": {"on_each_member's_sign": {"agree": 5, "disagree": 0, "too_close_to_tell": 1}, "on_each_pair's_order": {"agree": 12, "disagree": 0, "too_close_to_tell": 3}}, "LAK against r²SCAN": {"on_each_member's_sign": {"agree": 5, "disagree": 0, "too_close_to_tell": 1}, "on_each_pair's_order": {"agree": 14, "disagree": 0, "too_close_to_tell": 1}, "mean_difference": -0.00833, "mean_absolute_difference_as_percent_of_the_mean_size": 5.0, "mean_absolute_difference_in_changes_between_members_as_percent_of_their_mean_size": 3.4}, "HSE06 against r²SCAN": {"on_each_member's_sign": {"agree": 5, "disagree": 0, "too_close_to_tell": 1}, "on_each_pair's_order": {"agree": 12, "disagree": 0, "too_close_to_tell": 3}, "mean_difference": 0.00333, "mean_absolute_difference_as_percent_of_the_mean_size": 5.9, "mean_absolute_difference_in_changes_between_members_as_percent_of_their_mean_size": 6.3}}}, {"quantity": "the Ga 2p shift of the nearest metal to an H on metal at charge +2, with the hole, in eV", "methods_and_checks": ["Plane-wave PAW DFT in VASP 6.6.1, with the potentials In_d, Ga_d_GW, Zn, O and H, at 450 eV, in a periodic amorphous cell of about 72 metal atoms, made self-consistent at the one k-point (¼, ¼, ¼). Each run begins with a rough one in PBEsol, which in a charged cell gives a BRMIX warning, as it starts from neutral atoms. Every run is a single point at a structure that r²SCAN relaxed in our DFT code, in a cell that a learned potential had quenched. A defect's structure is a minimum from a search about one site. It needn't be the lowest there, nor its charge the stable one. The cell has one defect for about 100 O, and a uniform background cancels any charge. Its O are matched to the perfect film's by the least movement, which also names any vacant site, and a distance from the defect is from the nearest of that site and its H. r²SCAN and LAK are meta-GGAs, and HSE06 is a screened hybrid. A shift is a core electron's binding energy, as XPS sees it, less its element's mean in the perfect cell. An initial-state shift has no hole, and is that of the depth of r²SCAN's 1s level, for the metals too. A shift with the hole comes from the cost in total energy of taking an electron from one atom's O 1s, In 3d, Ga 2p or Zn 2p shell and out of the cell, while the valence electrons relax, without spin, and the atoms and the other core electrons are held. That cost less the 1s level's depth is set against its mean over eight O, or two atoms of that metal, drawn at random from the perfect cell, and the difference is added to the initial-state shift. A defect's cell is aligned with the perfect one on the levels of the half of the atoms that lie furthest from the defect. The atoms described are any hydroxyl's O, the nearest metal to any H on metal and, where electrons are trapped, the nearby metal or pair of metals whose spheres gain most s electrons in r²SCAN. Beside an H, those must also match the metals that hold the electrons in our DFT code. If that leaves no O or no metal, the most changed one is added, which is that within 4 Å whose 1s level the defect moves most, up or down. In, Ga and Zn count as bonded to O within 2.65, 2.35 and 2.5 Å, and to H within 2.45, 2.2 and 2.25, and H to O within 1.3. An initial-state shift can have the wrong sign beside a defect: in our first 450 or so defects, r²SCAN's hole added 0.4 to 1.0 eV at a hydroxyl, and took 0.3 to 1.0 eV from a metal with trapped electrons, 0.2 ± 0.1 from a hydride's metal and 0.1 ± 0.2 from an O beside a vacancy. Beside a charged defect that was alone, with no free carriers, the shifts would be roughly 0.2 eV higher for each positive charge and lower for each negative one, which can be 100% of them, and that isn't added. The few drawn atoms leave the zero of the shifts with a hole unsure by about 0.04 eV, or 8% of a shift of 0.5 eV. In five defects' cells, a cutoff of 600 eV or four k-points moved r²SCAN's shifts by at most 0.01 eV, or 2% of their mean size. Between gases, such shifts were within about 5% of those of PySCF with all electrons, though each metal had only two or three gases. No larger cell was tried, and no second code has repeated a film. Against hydroxyls' measured O 1s shifts in eight crystalline hydroxides and oxyhydroxides, r²SCAN's were 14% (0.16 eV) off on average, mostly too small, which passes our bar of 25%. LAK's and HSE06's were 12% off. In amorphous InGaZnO₄, ZnGa₂O₄ and ZnAl₂O₄, seven separations of O 1s from a metal's line, less the same in that metal's own oxide, were 92% (0.23 eV) off in r²SCAN, which misses that bar, though the sources themselves scatter by 0.1 to 0.3 eV. The shifts of metal–metal bonds in GaSe and InSe had the right sign and were 33% too small, but are too few for a test. No shift at a vacancy or a hydride was checked."], "members": [{"member": "cell 1, site 86, Ga 8 (3 O and 1 H)", "note": "Its form leaves a lasting rearrangement of the film.", "r²SCAN": 0.23, "LAK": 0.23, "HSE06": 0.27}, {"member": "cell 3, site 84, Ga 4 (3 O and 1 H)", "r²SCAN": 0.45, "LAK": 0.44, "HSE06": 0.46}, {"member": "cell 4, site 130, Ga 6 (3 O and 1 H)", "r²SCAN": 0.4, "LAK": 0.39, "HSE06": 0.41}, {"member": "cell 6, site 100, Ga 3 (3 O and 1 H)", "r²SCAN": 0.13, "LAK": 0.14, "HSE06": 0.14}], "agreement": {"margin": 0.05, "all methods": {"on_each_member's_sign": {"agree": 4, "disagree": 0}, "on_each_pair's_order": {"agree": 5, "disagree": 0, "too_close_to_tell": 1}}, "LAK against r²SCAN": {"on_each_member's_sign": {"agree": 4, "disagree": 0}, "on_each_pair's_order": {"agree": 5, "disagree": 0, "too_close_to_tell": 1}, "mean_difference": -0.0025, "mean_absolute_difference_as_percent_of_the_mean_size": 2.5, "mean_absolute_difference_in_changes_between_members_as_percent_of_their_mean_size": 6.2}, "HSE06 against r²SCAN": {"on_each_member's_sign": {"agree": 4, "disagree": 0}, "on_each_pair's_order": {"agree": 5, "disagree": 0, "too_close_to_tell": 1}, "mean_difference": 0.0175, "mean_absolute_difference_as_percent_of_the_mean_size": 5.8, "mean_absolute_difference_in_changes_between_members_as_percent_of_their_mean_size": 8.0}}}, {"quantity": "the O 1s shift of the most changed O within 4 Å at charge 0, with the hole, in eV", "methods_and_checks": ["Plane-wave PAW DFT in VASP 6.6.1, with the potentials In_d, Ga_d_GW, Zn, O and H, at 450 eV, in a periodic amorphous cell of about 72 metal atoms, made self-consistent at the one k-point (¼, ¼, ¼). Each run begins with a rough one in PBEsol, which in a charged cell gives a BRMIX warning, as it starts from neutral atoms. Every run is a single point at a structure that r²SCAN relaxed in our DFT code, in a cell that a learned potential had quenched. A defect's structure is a minimum from a search about one site. It needn't be the lowest there, nor its charge the stable one. The cell has one defect for about 100 O, and a uniform background cancels any charge. Its O are matched to the perfect film's by the least movement, which also names any vacant site, and a distance from the defect is from the nearest of that site and its H. r²SCAN and LAK are meta-GGAs, and HSE06 is a screened hybrid. A shift is a core electron's binding energy, as XPS sees it, less its element's mean in the perfect cell. An initial-state shift has no hole, and is that of the depth of r²SCAN's 1s level, for the metals too. A shift with the hole comes from the cost in total energy of taking an electron from one atom's O 1s, In 3d, Ga 2p or Zn 2p shell and out of the cell, while the valence electrons relax, without spin, and the atoms and the other core electrons are held. That cost less the 1s level's depth is set against its mean over eight O, or two atoms of that metal, drawn at random from the perfect cell, and the difference is added to the initial-state shift. A defect's cell is aligned with the perfect one on the levels of the half of the atoms that lie furthest from the defect. The atoms described are any hydroxyl's O, the nearest metal to any H on metal and, where electrons are trapped, the nearby metal or pair of metals whose spheres gain most s electrons in r²SCAN. Beside an H, those must also match the metals that hold the electrons in our DFT code. If that leaves no O or no metal, the most changed one is added, which is that within 4 Å whose 1s level the defect moves most, up or down. In, Ga and Zn count as bonded to O within 2.65, 2.35 and 2.5 Å, and to H within 2.45, 2.2 and 2.25, and H to O within 1.3. An initial-state shift can have the wrong sign beside a defect: in our first 450 or so defects, r²SCAN's hole added 0.4 to 1.0 eV at a hydroxyl, and took 0.3 to 1.0 eV from a metal with trapped electrons, 0.2 ± 0.1 from a hydride's metal and 0.1 ± 0.2 from an O beside a vacancy. Beside a charged defect that was alone, with no free carriers, the shifts would be roughly 0.2 eV higher for each positive charge and lower for each negative one, which can be 100% of them, and that isn't added. The few drawn atoms leave the zero of the shifts with a hole unsure by about 0.04 eV, or 8% of a shift of 0.5 eV. In five defects' cells, a cutoff of 600 eV or four k-points moved r²SCAN's shifts by at most 0.01 eV, or 2% of their mean size. Between gases, such shifts were within about 5% of those of PySCF with all electrons, though each metal had only two or three gases. No larger cell was tried, and no second code has repeated a film. Against hydroxyls' measured O 1s shifts in eight crystalline hydroxides and oxyhydroxides, r²SCAN's were 14% (0.16 eV) off on average, mostly too small, which passes our bar of 25%. LAK's and HSE06's were 12% off. In amorphous InGaZnO₄, ZnGa₂O₄ and ZnAl₂O₄, seven separations of O 1s from a metal's line, less the same in that metal's own oxide, were 92% (0.23 eV) off in r²SCAN, which misses that bar, though the sources themselves scatter by 0.1 to 0.3 eV. The shifts of metal–metal bonds in GaSe and InSe had the right sign and were 33% too small, but are too few for a test. No shift at a vacancy or a hydride was checked."], "members": [{"member": "cell 1, site 86, O 95 (GaZn2)", "note": "Its form leaves a lasting rearrangement of the film.", "r²SCAN": -0.86, "LAK": -0.86, "HSE06": -0.9}, {"member": "cell 2, site 108, O 123 (Zn3)", "r²SCAN": -0.48, "LAK": -0.48, "HSE06": -0.52}, {"member": "cell 3, site 84, O 90 (Zn4)", "note": "Its form leaves a lasting rearrangement of the film.", "r²SCAN": 0.62, "LAK": 0.61, "HSE06": 0.65}, {"member": "cell 4, site 130, O 74 (GaZn2)", "r²SCAN": -0.35, "LAK": -0.34, "HSE06": -0.36}, {"member": "cell 5, site 117, O 95 (Zn3)", "note": "Its form leaves a lasting rearrangement of the film.", "r²SCAN": -0.84, "LAK": -0.84, "HSE06": -0.91}, {"member": "cell 6, site 100, O 116 (Zn3)", "note": "Its form leaves a lasting rearrangement of the film. Its form lies over another that a wider search found at its site.", "r²SCAN": -0.91, "LAK": -0.95, "HSE06": -0.99}, {"member": "cell 6, site 100, from a later search, O 81 (Zn4)", "r²SCAN": 0.02, "LAK": -0.01, "HSE06": -0.03}, {"member": "cell 7, site 147, O 95 (GaZn2)", "note": "Its form leaves a lasting rearrangement of the film.", "r²SCAN": 0.09, "LAK": 0.12, "HSE06": 0.11}], "agreement": {"margin": 0.05, "all methods": {"on_each_member's_sign": {"agree": 7, "disagree": 0, "too_close_to_tell": 1}, "on_each_pair's_order": {"agree": 26, "disagree": 0, "too_close_to_tell": 2}}, "LAK against r²SCAN": {"on_each_member's_sign": {"agree": 7, "disagree": 0, "too_close_to_tell": 1}, "on_each_pair's_order": {"agree": 26, "disagree": 0, "too_close_to_tell": 2}, "mean_difference": -0.005, "mean_absolute_difference_as_percent_of_the_mean_size": 2.9, "mean_absolute_difference_in_changes_between_members_as_percent_of_their_mean_size": 4.0}, "HSE06 against r²SCAN": {"on_each_member's_sign": {"agree": 7, "disagree": 0, "too_close_to_tell": 1}, "on_each_pair's_order": {"agree": 26, "disagree": 0, "too_close_to_tell": 2}, "mean_difference": -0.03, "mean_absolute_difference_as_percent_of_the_mean_size": 8.2, "mean_absolute_difference_in_changes_between_members_as_percent_of_their_mean_size": 7.4}}}, {"quantity": "the O 1s shift of a hydroxyl's O at charge +2, with the hole, in eV", "methods_and_checks": ["Plane-wave PAW DFT in VASP 6.6.1, with the potentials In_d, Ga_d_GW, Zn, O and H, at 450 eV, in a periodic amorphous cell of about 72 metal atoms, made self-consistent at the one k-point (¼, ¼, ¼). Each run begins with a rough one in PBEsol, which in a charged cell gives a BRMIX warning, as it starts from neutral atoms. Every run is a single point at a structure that r²SCAN relaxed in our DFT code, in a cell that a learned potential had quenched. A defect's structure is a minimum from a search about one site. It needn't be the lowest there, nor its charge the stable one. The cell has one defect for about 100 O, and a uniform background cancels any charge. Its O are matched to the perfect film's by the least movement, which also names any vacant site, and a distance from the defect is from the nearest of that site and its H. r²SCAN and LAK are meta-GGAs, and HSE06 is a screened hybrid. A shift is a core electron's binding energy, as XPS sees it, less its element's mean in the perfect cell. An initial-state shift has no hole, and is that of the depth of r²SCAN's 1s level, for the metals too. A shift with the hole comes from the cost in total energy of taking an electron from one atom's O 1s, In 3d, Ga 2p or Zn 2p shell and out of the cell, while the valence electrons relax, without spin, and the atoms and the other core electrons are held. That cost less the 1s level's depth is set against its mean over eight O, or two atoms of that metal, drawn at random from the perfect cell, and the difference is added to the initial-state shift. A defect's cell is aligned with the perfect one on the levels of the half of the atoms that lie furthest from the defect. The atoms described are any hydroxyl's O, the nearest metal to any H on metal and, where electrons are trapped, the nearby metal or pair of metals whose spheres gain most s electrons in r²SCAN. Beside an H, those must also match the metals that hold the electrons in our DFT code. If that leaves no O or no metal, the most changed one is added, which is that within 4 Å whose 1s level the defect moves most, up or down. In, Ga and Zn count as bonded to O within 2.65, 2.35 and 2.5 Å, and to H within 2.45, 2.2 and 2.25, and H to O within 1.3. An initial-state shift can have the wrong sign beside a defect: in our first 450 or so defects, r²SCAN's hole added 0.4 to 1.0 eV at a hydroxyl, and took 0.3 to 1.0 eV from a metal with trapped electrons, 0.2 ± 0.1 from a hydride's metal and 0.1 ± 0.2 from an O beside a vacancy. Beside a charged defect that was alone, with no free carriers, the shifts would be roughly 0.2 eV higher for each positive charge and lower for each negative one, which can be 100% of them, and that isn't added. The few drawn atoms leave the zero of the shifts with a hole unsure by about 0.04 eV, or 8% of a shift of 0.5 eV. In five defects' cells, a cutoff of 600 eV or four k-points moved r²SCAN's shifts by at most 0.01 eV, or 2% of their mean size. Between gases, such shifts were within about 5% of those of PySCF with all electrons, though each metal had only two or three gases. No larger cell was tried, and no second code has repeated a film. Against hydroxyls' measured O 1s shifts in eight crystalline hydroxides and oxyhydroxides, r²SCAN's were 14% (0.16 eV) off on average, mostly too small, which passes our bar of 25%. LAK's and HSE06's were 12% off. In amorphous InGaZnO₄, ZnGa₂O₄ and ZnAl₂O₄, seven separations of O 1s from a metal's line, less the same in that metal's own oxide, were 92% (0.23 eV) off in r²SCAN, which misses that bar, though the sources themselves scatter by 0.1 to 0.3 eV. The shifts of metal–metal bonds in GaSe and InSe had the right sign and were 33% too small, but are too few for a test. No shift at a vacancy or a hydride was checked."], "members": [{"member": "cell 1, site 86, O 97 (Zn2)", "note": "Its form leaves a lasting rearrangement of the film.", "r²SCAN": 1.11, "LAK": 1.24, "HSE06": 1.12}, {"member": "cell 2, site 108, O 132 (Zn3)", "r²SCAN": 1.56, "LAK": 1.72, "HSE06": 1.58}, {"member": "cell 3, site 84, O 93 (Zn3)", "r²SCAN": 2.07, "LAK": 2.16, "HSE06": 2.1}, {"member": "cell 4, site 130, O 82 (Zn3)", "r²SCAN": 2.13, "LAK": 2.27, "HSE06": 2.19}, {"member": "cell 5, site 117, O 140 (Zn3)", "r²SCAN": 1.36, "LAK": 1.53, "HSE06": 1.4}, {"member": "cell 6, site 100, O 81 (Zn3)", "r²SCAN": 1.81, "LAK": 1.94, "HSE06": 1.83}, {"member": "cell 7, site 147, O 147 (GaZn2)", "r²SCAN": 1.55, "LAK": 1.74, "HSE06": 1.6}], "agreement": {"margin": 0.05, "all methods": {"on_each_member's_sign": {"agree": 7, "disagree": 0}, "on_each_pair's_order": {"agree": 20, "disagree": 0, "too_close_to_tell": 1}}, "LAK against r²SCAN": {"on_each_member's_sign": {"agree": 7, "disagree": 0}, "on_each_pair's_order": {"agree": 20, "disagree": 0, "too_close_to_tell": 1}, "mean_difference": 0.144, "mean_absolute_difference_as_percent_of_the_mean_size": 8.7, "mean_absolute_difference_in_changes_between_members_as_percent_of_their_mean_size": 8.6}, "HSE06 against r²SCAN": {"on_each_member's_sign": {"agree": 7, "disagree": 0}, "on_each_pair's_order": {"agree": 20, "disagree": 0, "too_close_to_tell": 1}, "mean_difference": 0.0329, "mean_absolute_difference_as_percent_of_the_mean_size": 2.0, "mean_absolute_difference_in_changes_between_members_as_percent_of_their_mean_size": 4.9}}}, {"quantity": "the Zn 2p shift of the nearest metal to an H on metal at charge 0, with the hole, in eV", "methods_and_checks": ["Plane-wave PAW DFT in VASP 6.6.1, with the potentials In_d, Ga_d_GW, Zn, O and H, at 450 eV, in a periodic amorphous cell of about 72 metal atoms, made self-consistent at the one k-point (¼, ¼, ¼). Each run begins with a rough one in PBEsol, which in a charged cell gives a BRMIX warning, as it starts from neutral atoms. Every run is a single point at a structure that r²SCAN relaxed in our DFT code, in a cell that a learned potential had quenched. A defect's structure is a minimum from a search about one site. It needn't be the lowest there, nor its charge the stable one. The cell has one defect for about 100 O, and a uniform background cancels any charge. Its O are matched to the perfect film's by the least movement, which also names any vacant site, and a distance from the defect is from the nearest of that site and its H. r²SCAN and LAK are meta-GGAs, and HSE06 is a screened hybrid. A shift is a core electron's binding energy, as XPS sees it, less its element's mean in the perfect cell. An initial-state shift has no hole, and is that of the depth of r²SCAN's 1s level, for the metals too. A shift with the hole comes from the cost in total energy of taking an electron from one atom's O 1s, In 3d, Ga 2p or Zn 2p shell and out of the cell, while the valence electrons relax, without spin, and the atoms and the other core electrons are held. That cost less the 1s level's depth is set against its mean over eight O, or two atoms of that metal, drawn at random from the perfect cell, and the difference is added to the initial-state shift. A defect's cell is aligned with the perfect one on the levels of the half of the atoms that lie furthest from the defect. The atoms described are any hydroxyl's O, the nearest metal to any H on metal and, where electrons are trapped, the nearby metal or pair of metals whose spheres gain most s electrons in r²SCAN. Beside an H, those must also match the metals that hold the electrons in our DFT code. If that leaves no O or no metal, the most changed one is added, which is that within 4 Å whose 1s level the defect moves most, up or down. In, Ga and Zn count as bonded to O within 2.65, 2.35 and 2.5 Å, and to H within 2.45, 2.2 and 2.25, and H to O within 1.3. An initial-state shift can have the wrong sign beside a defect: in our first 450 or so defects, r²SCAN's hole added 0.4 to 1.0 eV at a hydroxyl, and took 0.3 to 1.0 eV from a metal with trapped electrons, 0.2 ± 0.1 from a hydride's metal and 0.1 ± 0.2 from an O beside a vacancy. Beside a charged defect that was alone, with no free carriers, the shifts would be roughly 0.2 eV higher for each positive charge and lower for each negative one, which can be 100% of them, and that isn't added. The few drawn atoms leave the zero of the shifts with a hole unsure by about 0.04 eV, or 8% of a shift of 0.5 eV. In five defects' cells, a cutoff of 600 eV or four k-points moved r²SCAN's shifts by at most 0.01 eV, or 2% of their mean size. Between gases, such shifts were within about 5% of those of PySCF with all electrons, though each metal had only two or three gases. No larger cell was tried, and no second code has repeated a film. Against hydroxyls' measured O 1s shifts in eight crystalline hydroxides and oxyhydroxides, r²SCAN's were 14% (0.16 eV) off on average, mostly too small, which passes our bar of 25%. LAK's and HSE06's were 12% off. In amorphous InGaZnO₄, ZnGa₂O₄ and ZnAl₂O₄, seven separations of O 1s from a metal's line, less the same in that metal's own oxide, were 92% (0.23 eV) off in r²SCAN, which misses that bar, though the sources themselves scatter by 0.1 to 0.3 eV. The shifts of metal–metal bonds in GaSe and InSe had the right sign and were 33% too small, but are too few for a test. No shift at a vacancy or a hydride was checked."], "members": [{"member": "cell 2, site 108, Zn 68 (3 O and 1 H)", "r²SCAN": -0.09, "LAK": -0.11, "HSE06": -0.15}, {"member": "cell 2, site 108, Zn 69 (2 O and 2 H)", "r²SCAN": 0.6, "LAK": 0.56, "HSE06": 0.57}, {"member": "cell 3, site 84, Zn 54 (3 O and 1 H)", "note": "Its form leaves a lasting rearrangement of the film.", "r²SCAN": 0.2, "LAK": 0.19, "HSE06": 0.21}, {"member": "cell 4, site 130, Zn 18 (2 O and 2 H)", "r²SCAN": 0.68, "LAK": 0.64, "HSE06": 0.68}, {"member": "cell 5, site 117, Zn 19 (3 O and 2 H)", "note": "Its form leaves a lasting rearrangement of the film.", "r²SCAN": 0.6, "LAK": 0.61, "HSE06": 0.63}, {"member": "cell 5, site 117, Zn 60 (3 O and 1 H)", "note": "Its form leaves a lasting rearrangement of the film.", "r²SCAN": 0.66, "LAK": 0.66, "HSE06": 0.7}, {"member": "cell 6, site 100, Zn 51 (3 O and 1 H)", "note": "Its form leaves a lasting rearrangement of the film. Its form lies over another that a wider search found at its site.", "r²SCAN": -0.1, "LAK": -0.12, "HSE06": -0.18}, {"member": "cell 6, site 100, from a later search, Zn 51 (3 O and 1 H)", "r²SCAN": 0.11, "LAK": 0.1, "HSE06": 0.08}, {"member": "cell 7, site 147, Zn 35 (3 O and 1 H)", "note": "Its form leaves a lasting rearrangement of the film.", "r²SCAN": 0.28, "LAK": 0.24, "HSE06": 0.3}, {"member": "cell 7, site 147, Zn 46 (3 O and 1 H)", "note": "Its form leaves a lasting rearrangement of the film.", "r²SCAN": 0.06, "LAK": -0.01, "HSE06": 0.06}], "agreement": {"margin": 0.05, "all methods": {"on_each_member's_sign": {"agree": 9, "disagree": 0, "too_close_to_tell": 1}, "on_each_pair's_order": {"agree": 38, "disagree": 0, "too_close_to_tell": 7}}, "LAK against r²SCAN": {"on_each_member's_sign": {"agree": 9, "disagree": 0, "too_close_to_tell": 1}, "on_each_pair's_order": {"agree": 38, "disagree": 0, "too_close_to_tell": 7}, "mean_difference": -0.024, "mean_absolute_difference_as_percent_of_the_mean_size": 7.7, "mean_absolute_difference_in_changes_between_members_as_percent_of_their_mean_size": 7.5}, "HSE06 against r²SCAN": {"on_each_member's_sign": {"agree": 10, "disagree": 0}, "on_each_pair's_order": {"agree": 40, "disagree": 0, "too_close_to_tell": 5}, "mean_difference": -0.01, "mean_absolute_difference_as_percent_of_the_mean_size": 8.9, "mean_absolute_difference_in_changes_between_members_as_percent_of_their_mean_size": 12.6}}}, {"quantity": "the Zn 2p shift of the nearest metal to an H on metal at charge +2, with the hole, in eV", "methods_and_checks": ["Plane-wave PAW DFT in VASP 6.6.1, with the potentials In_d, Ga_d_GW, Zn, O and H, at 450 eV, in a periodic amorphous cell of about 72 metal atoms, made self-consistent at the one k-point (¼, ¼, ¼). Each run begins with a rough one in PBEsol, which in a charged cell gives a BRMIX warning, as it starts from neutral atoms. Every run is a single point at a structure that r²SCAN relaxed in our DFT code, in a cell that a learned potential had quenched. A defect's structure is a minimum from a search about one site. It needn't be the lowest there, nor its charge the stable one. The cell has one defect for about 100 O, and a uniform background cancels any charge. Its O are matched to the perfect film's by the least movement, which also names any vacant site, and a distance from the defect is from the nearest of that site and its H. r²SCAN and LAK are meta-GGAs, and HSE06 is a screened hybrid. A shift is a core electron's binding energy, as XPS sees it, less its element's mean in the perfect cell. An initial-state shift has no hole, and is that of the depth of r²SCAN's 1s level, for the metals too. A shift with the hole comes from the cost in total energy of taking an electron from one atom's O 1s, In 3d, Ga 2p or Zn 2p shell and out of the cell, while the valence electrons relax, without spin, and the atoms and the other core electrons are held. That cost less the 1s level's depth is set against its mean over eight O, or two atoms of that metal, drawn at random from the perfect cell, and the difference is added to the initial-state shift. A defect's cell is aligned with the perfect one on the levels of the half of the atoms that lie furthest from the defect. The atoms described are any hydroxyl's O, the nearest metal to any H on metal and, where electrons are trapped, the nearby metal or pair of metals whose spheres gain most s electrons in r²SCAN. Beside an H, those must also match the metals that hold the electrons in our DFT code. If that leaves no O or no metal, the most changed one is added, which is that within 4 Å whose 1s level the defect moves most, up or down. In, Ga and Zn count as bonded to O within 2.65, 2.35 and 2.5 Å, and to H within 2.45, 2.2 and 2.25, and H to O within 1.3. An initial-state shift can have the wrong sign beside a defect: in our first 450 or so defects, r²SCAN's hole added 0.4 to 1.0 eV at a hydroxyl, and took 0.3 to 1.0 eV from a metal with trapped electrons, 0.2 ± 0.1 from a hydride's metal and 0.1 ± 0.2 from an O beside a vacancy. Beside a charged defect that was alone, with no free carriers, the shifts would be roughly 0.2 eV higher for each positive charge and lower for each negative one, which can be 100% of them, and that isn't added. The few drawn atoms leave the zero of the shifts with a hole unsure by about 0.04 eV, or 8% of a shift of 0.5 eV. In five defects' cells, a cutoff of 600 eV or four k-points moved r²SCAN's shifts by at most 0.01 eV, or 2% of their mean size. Between gases, such shifts were within about 5% of those of PySCF with all electrons, though each metal had only two or three gases. No larger cell was tried, and no second code has repeated a film. Against hydroxyls' measured O 1s shifts in eight crystalline hydroxides and oxyhydroxides, r²SCAN's were 14% (0.16 eV) off on average, mostly too small, which passes our bar of 25%. LAK's and HSE06's were 12% off. In amorphous InGaZnO₄, ZnGa₂O₄ and ZnAl₂O₄, seven separations of O 1s from a metal's line, less the same in that metal's own oxide, were 92% (0.23 eV) off in r²SCAN, which misses that bar, though the sources themselves scatter by 0.1 to 0.3 eV. The shifts of metal–metal bonds in GaSe and InSe had the right sign and were 33% too small, but are too few for a test. No shift at a vacancy or a hydride was checked."], "members": [{"member": "cell 2, site 108, Zn 69 (3 O and 1 H)", "r²SCAN": 0.63, "LAK": 0.66, "HSE06": 0.6}, {"member": "cell 5, site 117, Zn 19 (3 O and 1 H)", "r²SCAN": 0.97, "LAK": 0.98, "HSE06": 1.02}, {"member": "cell 7, site 147, Zn 61 (3 O and 1 H)", "r²SCAN": 0.34, "LAK": 0.31, "HSE06": 0.36}], "agreement": {"margin": 0.05, "all methods": {"on_each_member's_sign": {"agree": 3, "disagree": 0}, "on_each_pair's_order": {"agree": 3, "disagree": 0}}, "LAK against r²SCAN": {"on_each_member's_sign": {"agree": 3, "disagree": 0}, "on_each_pair's_order": {"agree": 3, "disagree": 0}, "mean_difference": 0.00333, "mean_absolute_difference_as_percent_of_the_mean_size": 3.6, "mean_absolute_difference_in_changes_between_members_as_percent_of_their_mean_size": 9.5}, "HSE06 against r²SCAN": {"on_each_member's_sign": {"agree": 3, "disagree": 0}, "on_each_pair's_order": {"agree": 3, "disagree": 0}, "mean_difference": 0.0133, "mean_absolute_difference_as_percent_of_the_mean_size": 5.2, "mean_absolute_difference_in_changes_between_members_as_percent_of_their_mean_size": 12.7}}}]}